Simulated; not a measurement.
{"formula": "K2Zn2Be2Si3O11", "space_group": "Imma", "property": "band gap", "method": {"name": "HSE06, without phonons or spin–orbit coupling, but for the values that name the coupling", "program": "dft"}, "structure": {"cell": {"a": 6.754, "b": 9.63, "c": 14.974}, "sites": [["K", "4e", 0, 0.25, 0.0507], ["K", "4e", 0, 0.25, 0.6377], ["Zn", "8g", 0.25, 0.0995, 0.25], ["Be", "8f", 0.3255, 0, 0], ["Si", "4e", 0, 0.25, 0.4022], ["Si", "8h", 0, 0.0901, 0.8657], ["O", "4e", 0, 0.25, 0.8259], ["O", "8h", 0, 0.0092, 0.2243], ["O", "8h", 0, 0.1115, 0.464], ["O", "8i", 0.1974, 0.25, 0.3391], ["O", "16j", 0.1995, 0.0652, 0.9209]], "relaxed_in": "r²SCAN", "starting_structure": "a measured one from the Crystallography Open Database"}, "values": {"band_gap_eV": 5.53, "gap_type": "direct", "valence_top_at": "Γ", "conduction_bottom_at": "Γ", "least_direct_gap_eV": 5.53, "band_gap_with_spin_orbit_eV": 5.53}, "ground_state": {"method": "r²SCAN", "program": "dft", "energy_above_hull_meV_per_atom": 0, "band_gap_eV": 4.34, "magnetic_order": "none"}, "notes_on_the_results": {"notes": ["Spin–orbit coupling doesn't change the gap in r²SCAN on this structure, and so is taken not to change HSE06's."], "on_the_method": {"known_error": "In our tests on crystals other than halides to which it gave 4 to 6 eV, HSE06 missed 14 measured band gaps by 0.4 eV on average, nearly always too narrow, and 28 edges of absorption by as much, either way."}}, "run_times": {"this_property": ["HSE06 single point with band energies (40 atoms, 16 k-points, bands at 3 k-points): 42 s on 16 vCPUs (AMD EPYC).", "r²SCAN+SOC single point with band energies (40 atoms, 24 k-points, with a search for the band edges over many further k-points): 45 s on 16 vCPUs (AMD EPYC).", "Together these used 23 vCPU-minutes.", "Of these, the runs added for a study of the band edges with spin–orbit coupling (methods run: r²SCAN+SOC) used 12 vCPU-minutes.", "A calculation may also rest on runs that weren't added for it."]}}